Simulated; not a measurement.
{"formula": "La3RuBr3", "space_group": "I4_132", "property": "plasma frequency and Fermi velocity", "method": {"name": "r²SCAN+rVV10", "program": "The DFT code and BoltzTraP2 26.3.1", "known_error": "In our tests on 28 metals, its plasma frequencies missed the measured ones by 13% in the median and were mostly too high, most of all in the magnets Fe and FeSn, at 1.7 and 2.6 times the measured."}, "notes": ["BoltzTraP2 interpolated the bands from 20 irreducible k-points. The sums over the Fermi surface are at 300 K, without spin–orbit coupling. The plasma frequency is Drude's, unscreened. All electrons are taken to have one mean free path λ, which isn't calculated. Correlations that make electrons heavier are left out.", "The remaining notes are on the crystal's structure and ground state.", "A real form can lie above another if it is made at high pressure or temperature. DFT can also misrank two forms, as r²SCAN puts rutile above anatase, and hcp Co above bcc."], "values": {"plasma_frequency_eV": 1.27, "rms_fermi_velocity_1e5_m_per_s": 1.82, "resistivity_times_mean_free_path_1e-16_ohm_m2": 58.1}, "structure": {"cell": {"a": 12.059}, "sites": [["La", "24g", 0.125, 0.1104, 0.3604], ["Ru", "8a", 0.125, 0.125, 0.125], ["Br", "24h", 0.125, 0.3845, 0.8655]], "relaxed_in": "r²SCAN+rVV10", "starting_structure": "a measured one from the Crystallography Open Database"}, "ground_state": {"method": "r²SCAN+rVV10", "program": "dft", "energy_above_hull_meV_per_atom": 11, "magnetic_order": "none"}, "notes_on_the_results": {"notes": ["On their own k-mesh, these sums have 0.59 states per eV and atom at the Fermi level.", "The remaining notes are on the crystal's structure and ground state.", "The crystal lies 11 meV per atom above another structure of this formula, one built by analogy with a form of Pr₃RuBr₃, in space group P2_1/m."]}, "run_times": {"this_property": ["r²SCAN+rVV10 single point with band energies, 3 runs (28 atoms, 4×4×4 k-mesh): from 33 s (bands at 10 k-points) to 5.5 min (bands at 320 k-points) on 16 vCPUs (AMD EPYC), summing to 6.7 min.", "BoltzTraP2, band interpolation and Boltzmann transport, 2 runs (28 atoms, 9 bands): 3 s (20 irreducible k-points) and 4 s (10 irreducible k-points) on 4 vCPUs (AMD EPYC).", "Together these used 1.8 vCPU-hours."]}}